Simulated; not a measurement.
{"formula": "Cd2GeP4", "space_group": "Pnma", "property": "self-trapping of a carrier as a small polaron", "of": {"carrier": "electron"}, "method": {"name": "r²SCAN supercell at one k-point, searched from several distortions in PBEsol, with the carrier's self-interaction avoided by taking its energy from an orbital of the distorted, neutral cell and its forces from a run with a twentieth of it", "program": "VASP 6.6.1, with our DFT code for the permittivities", "known_error": "In 34 cases in oxides and halides, of which only three were free holes, it agreed with measurement on whether a carrier traps itself."}, "notes": ["A starting distortion around a single atom was calculated for Cd and Ge, and for no other element.", "Only a few of the crystal's bonds and sites were distorted, so a trap elsewhere isn't ruled out."], "structure": {"cell": {"a": 7.056, "b": 7.043, "c": 12.35}, "sites": [["Cd", "8d", 0.0914, 0.0185, 0.1331], ["Ge", "4c", 0.418, 0.25, 0.9206], ["P", "4c", 0.0959, 0.25, 0.4168], ["P", "4c", 0.0992, 0.25, 0.9621], ["P", "8d", 0.0433, 0.5151, 0.6708]], "relaxed_in": "r²SCAN", "starting_structure": "a guess, made by putting other elements into another crystal's structure, and relaxing or resizing it with learned potentials"}, "values": {"trapping_energy_eV": 0.0}, "ground_state": {"method": "r²SCAN", "program": "our DFT code", "energy_above_hull_meV_per_atom": 31, "magnetic_order": "none"}, "notes_on_the_results": {"notes": ["The supercell has 56 atoms, and its images lie 10.0 Å apart. In that cell, at one mean-value k-point, away from Γ, VASP relaxed five starting distortions with PBEsol, in which none bound the electron, and then the likeliest of them with r²SCAN. In r²SCAN, at that k-point, the undistorted cell's lowest empty orbital is 44% on P, 41% on Cd and 14% on Ge, counting only what lies within spheres about the atoms, which would miss much of it if it is s-like.", "No self-trapped electron was found. From the likeliest starting structure it spread too far to count as localised in both functionals, even when the forces that it exerts on the atoms were artificially increased. So the trapping energy is given as 0. A large polaron, wider than the cell, isn't ruled out.", "The remaining notes are on the crystal's structure and ground state.", "At its size, the gap in r²SCAN is typically 20 to 40% too narrow, by our tests, and can be under half the real one."]}, "run_times": {"this_property": ["Our DFT code, r²SCAN single point (28 atoms, 18 k-points): 19 s on 4 vCPUs (AMD EPYC).", "Our DFT code, r²SCAN DFPT Γ-point phonons, permittivity and Born charges with their ground state (28 atoms, 48 k-points, 320-point k-mesh for the density and further k-points of its own for the field's response): 7.6 min on 16 vCPUs (AMD EPYC).", "pydefect, finite-size charge corrections: 2 s on 4 vCPUs (Intel Xeon)."]}}